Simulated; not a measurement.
{"formula": "Sr2V2O4(SeO3)3", "space_group": "P2_1/c", "property": "orbital make-up of the electronic states", "method": {"name": "r²SCAN, with Löwdin's projections of the states", "program": "our DFT code", "known_error": "In our tests on 61 crystals, our DFT code and VASP agreed within 0.05 eV on a centre and 1 point on a share nine times in ten, but another choice of orbitals often changes a share by 10 to 60% of itself, and typically moves a centre by 0.1 eV, or by 0.3 for an early metal's d and 0.7 for a metal's p."}, "notes": ["Our DFT code projects the states on free atoms' orbitals, made orthogonal by Löwdin's method, and our own script averages over energy, so counts and shares are approximate.", "A shell's centre is the mean energy of the middle 80% of its filled states, over all its element's atoms, and its marks are the means around their 10% and 90% points. Its count includes its share of the bonds, so a formally empty shell has one too.", "What a shell has below the lowest energy that is counted, as in the 2s bands of N, O and F, is left out, so its count can be short.", "Energies are from the valence-band top, and states are counted down to −12 eV. A shell may have gaps between its marks, so its centre is a mean and needn't be a level. Weight in a distant band can pull a mark far out, and the centre too.", "The shares of the highest filled and the lowest empty state are means over any states that are degenerate with them. Those within 0.3 eV can differ, since a flatter band nearby can outweigh that state.", "The rest of the states lies in shells that aren't named, such as most elements' outer s, or in no orbital, as between the atoms. Most metals' empty p shells aren't projected on, so their neighbours' counts and shares take in part of that weight.", "The empty d shell of Sr is projected on for the shares, and not for the counts.", "The d shell of Sr is wide enough to take in part of the neighbours' states, so its weight in the filled states can be too high.", "These states are calculated without spin–orbit coupling, which would split Se 4p.", "The remaining notes are on the crystal's structure and ground state.", "In our tests on thirteen oxides of pentavalent V, the gap in r²SCAN was from 13% narrower than the measured one to 30% wider, and more often wider."], "structure": {"cell": {"a": 14.836, "b": 9.741, "c": 8.42, "beta": 96.82}, "sites": [["Sr", "4e", 0.0409, 0.183, 0.1443], ["Sr", "4e", 0.3522, 0.2198, 0.5934], ["V", "4e", 0.1349, 0.5061, 0.0415], ["V", "4e", 0.4167, 0.5552, 0.4032], ["Se", "4e", 0.1463, 0.6757, 0.7096], ["Se", "4e", 0.2121, 0.0399, 0.9049], ["Se", "4e", 0.4189, 0.5442, 0.7984], ["O", "4e", 0.0624, 0.5903, 0.5996], ["O", "4e", 0.0684, 0.1087, 0.44], ["O", "4e", 0.1087, 0.6607, 0.8965], ["O", "4e", 0.1118, 0.656, 0.1958], ["O", "4e", 0.1374, 0.0992, 0.7404], ["O", "4e", 0.192, 0.1539, 0.0445], ["O", "4e", 0.2379, 0.0195, 0.5061], ["O", "4e", 0.3124, 0.1045, 0.8541], ["O", "4e", 0.3515, 0.6666, 0.3081], ["O", "4e", 0.3654, 0.5587, 0.6056], ["O", "4e", 0.3982, 0.1201, 0.3348], ["O", "4e", 0.4658, 0.0438, 0.7272], ["O", "4e", 0.485, 0.132, 0.0335]], "relaxed_in": "r²SCAN", "starting_structure": "a measured one from the Crystallography Open Database"}, "values": {"filled_shells": {"V 3d": {"electrons_per_atom": 2.9, "centre_eV": -3.05, "lower_mark_eV": -5.0, "upper_mark_eV": -1.5}, "Se 4p": {"electrons_per_atom": 2.1, "centre_eV": -4.67, "lower_mark_eV": -6.3, "upper_mark_eV": -1.1}, "O 2p": {"electrons_per_atom": 4.9, "centre_eV": -2.39, "lower_mark_eV": -5.4, "upper_mark_eV": -0.6}}, "shares_within_0.3_eV_of_the_valence_band_top_percent": {"O 2p": 84, "Se 4p": 5, "V 3d": 3, "Sr 4d": 1, "the rest": 7}, "shares_within_0.3_eV_of_the_conduction_band_bottom_percent": {"V 3d": 71, "O 2p": 22, "Se 4p": 3, "Sr 4d": 1, "the rest": 3}, "shares_of_the_highest_filled_state_percent": {"O 2p": 85, "Se 4p": 6, "V 3d": 2, "Sr 4d": 1, "the rest": 7}, "shares_of_the_lowest_empty_state_percent": {"V 3d": 71, "O 2p": 21, "Se 4p": 3, "Sr 4d": 2, "the rest": 4}}, "ground_state": {"method": "r²SCAN", "program": "our DFT code", "energy_above_hull_meV_per_atom": 0, "magnetic_order": "none"}, "run_times": {"this_property": ["Our DFT code, r²SCAN single point with density of states, 2 runs (80 atoms, 3×3×3 k-mesh, 168-point k-mesh for the density of states): 11 min each on 16 vCPUs (AMD EPYC).", "Of these, the runs added for the analysis of the shells (methods run: r²SCAN) used 2.9 vCPU-hours.", "Of these, the runs added for the analysis of the band edges (methods run: r²SCAN) used 2.9 vCPU-hours.", "A calculation may also rest on runs that weren't added for it."]}}